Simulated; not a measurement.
{"property": "migration barrier of a dopant or an impurity", "host": "AlAs", "host_structure": "zinc-blende", "guest": "Zn", "defect": "interstitial Zn", "charge": 2, "unpaired_electrons": 0, "choice_of_charge": "A rough first look in r²SCAN tried the charges +2 and 0. This one was taken as the lowest of those over part of the gap. It needn't be the stable one at a given Fermi level.", "definition": "The highest point of the lowest path that was found on which the guest can travel without end in at least one direction, counted from the defect's lowest form (a form is a relaxed local minimum), at a fixed charge and spin. As for diffusion in equilibrium, the path needn't pass through that form, though a guest that starts there has to get out of it first. The guest may take a host atom's site while that atom stays beside it (within 3.3 Å for the lowest form, unless the path has a lower one, and about 4.7 Å on the way, or 0.3 Å more in the larger cell). It leaves out the energy to form the defect, and any trapping at others.", "method": "Plane-wave PAW DFT in our DFT code, on the host's r²SCAN lattice, with the supercell fixed and all atoms free. Forms were relaxed from many starts and joined by climbing-image elastic bands, in r²SCAN at 420 eV, in 64 sites with 2×2×2 k-points. The search then went on from its low forms and hops in 216 sites with one mean-value k-point. In all it took 44 relaxations and 13 bands in r²SCAN. r²SCAN's barrier is from single points on the deciding structures, at 520 eV with 2×2×2 k-points. HSE06's adds to each of those the change from r²SCAN to HSE06 in the 64-site cell, where both relaxed the forms and the bands. HSE06 had no search of its own. The barrier has no spin polarisation. Single points at 420 eV, with the searches' k-points, then tested the lowest form and the highest saddle against r²SCAN's triplet and, if that lay under 2.5 eV above, against a start with opposite spins. Warnings about magnetism can come from those. A charged cell has a uniform background, and no correction, which would nearly cancel in a barrier. There is no zero-point, thermal, spin–orbit or added dispersion term.", "known_errors": "Against measured barriers of interstitials, r²SCAN missed 13 in covalent semiconductors, mostly silicon, by 0.11 eV on average (at worst 0.75 too low); 5 of H, Li and He in TiO₂, SnO₂ and In₂O₃ by 0.42 eV on average (at worst 1.15 too low); and 10 loosely measured ones, most in nitrides, by 0.43 eV on average (at worst 1.15 too low). HSE06 did about as well. None was of a halogen or in HfO₂, ZrO₂ or Al₂O₃, and a measured barrier can include trapping or be along a harder direction. The search can miss a lower form or path. A second one, with other random starts and twice the effort, moved 3 of 97 barriers by over 0.1 eV. VASP, on the same structures, came within 0.02 eV of 18 r²SCAN barriers of closed-shell defects in hosts with a gap, on average, and 0.11 at worst.", "migration_barrier_eV": {"r2SCAN": 0.59, "HSE06": 0.61}, "r2SCAN_barrier_is_for_travel": "in all three dimensions", "directions": {"about": "These are r²SCAN's as relaxed, and those by extent count from form A. Directions and planes are in the conventional cell, and stand for their equivalents, which together may span more dimensions than one path does. All but the lowest had a lighter search, and so are upper bounds.", "r2SCAN_barriers_by_extent_of_travel_eV": {"in all three dimensions": 0.59}}, "path": {"about": "Structures and energies here are r²SCAN's as relaxed, before the final single points, and energies count from form A. A letter stands for all of a form's copies by symmetry, and a hop may be taken either way. Up to five of the lowest forms are listed, with those on the path. Other atoms than those named may lie well off their sites.", "forms": {"A": {"r2SCAN_energy_eV": 0.0, "is": "Zn between the sites. Nearest to the guest are 4 As at 2.49 Å and 6 Al at 2.95 Å."}, "B": {"r2SCAN_energy_eV": 0.51, "is": "Zn between the sites. Nearest to the guest are 4 Al at 2.64 Å and 6 As at 2.81 to 2.82 Å."}, "C": {"r2SCAN_energy_eV": 0.66, "is": "Zn on a site of Al, with a displaced Al atom 2.9 Å from it. Nearest to the guest are 2 As at 2.40 Å, 2 As at 2.62 Å and 1 Al at 2.85 Å."}}, "hops": [{"hop": 1, "between": ["A", "B"], "largest_moves": "Zn by 2.5 Å", "r2SCAN_energies_along_it_eV": [0.0, 0.22, 0.5, 0.59, 0.55, 0.51], "is_the_highest": true}], "a_sequence_of_hops_that_repeats": [1, 1], "at_the_highest_saddle": "Nearest to the guest are 3 As at 2.51 to 2.52 Å and 3 Al at 2.56 to 2.57 Å."}, "r2SCAN_as_relaxed_by_sites_in_the_supercell_eV": {"64": 0.58, "216": 0.59, "64, for the larger cell's form and saddle": 0.58}, "structures": {"about": "The cells are the host's r²SCAN ones. The atoms are those within 4.5 Å of the guest, in Å from it, as r²SCAN relaxed them. The saddle needn't lie beside the lowest form.", "space_group": "F-43m (216)", "conventional_cell_ang": [[5.678, 0.0, 0.0], [0.0, 5.678, 0.0], [0.0, 0.0, 5.678]], "supercell_ang": [[0.0, 0.0, 17.034], [17.034, 0.0, 0.0], [0.0, 17.034, 0.0]], "lowest_form": ["Zn 0.00 0.00 0.00", "As -1.44 -1.44 1.44", "As 1.44 1.44 1.43", "As -1.43 1.44 -1.44", "As 1.44 -1.44 -1.44", "Al 0.00 0.00 2.95", "Al -2.95 0.00 0.00", "Al 0.00 -2.95 0.00", "Al 0.00 2.95 0.00", "Al 2.95 0.00 0.00", "Al 0.00 0.00 -2.95"], "highest_saddle": ["Zn 0.00 0.00 0.00", "As 0.42 2.44 0.41", "As 0.42 -0.41 -2.44", "As -2.45 -0.42 0.42", "Al -1.11 1.11 2.03", "Al -1.11 -2.03 -1.11", "Al 2.03 1.11 -1.11", "Al 1.83 -1.84 1.83", "As 3.25 -0.40 0.40", "As 0.40 -0.40 3.25", "As 0.40 -3.25 0.40", "Al -3.87 1.04 -1.04", "Al -1.04 3.87 -1.04", "Al -1.04 1.04 -3.87", "As -2.44 2.44 -2.44"]}, "warnings_in_any_run_including_those_set_aside": {"cutoff_below_recommended": "The cutoff of 420 eV is below the recommended 500 eV.", "neb_end_point": "The last end point is at least 0.513 eV higher than another geometry on the same side of the energy maximum, so the barrier from this end point is underestimated.", "lost_moment": "An atom or the cell lost its initial magnetic moment."}, "run_times": ["a first look at one charge, with several r²SCAN relaxations side by side, in our DFT code (65 atoms): 418 s on 16 vCPUs (AMD EPYC).", "a stretch of the search, which is many r²SCAN relaxations and elastic bands, in our DFT code, 2 runs (65 to 217 atoms): 2,009 to 3,315 s each on 16 vCPUs (AMD EPYC).", "r²SCAN single point, in our DFT code, 2 runs (65 atoms): 50 to 52 s each on 16 vCPUs (AMD EPYC).", "r²SCAN single point, at the higher cutoff and on the finer mesh, in our DFT code, 2 runs (217 atoms): 314 to 337 s each on 16 vCPUs (AMD EPYC).", "relaxations in r²SCAN and then in HSE06, in our DFT code (65 atoms): 191 s on 16 vCPUs (AMD EPYC).", "elastic bands in r²SCAN and then in HSE06, with their ends' relaxations, in our DFT code (65 atoms): 680 s on 16 vCPUs (AMD EPYC).", "HSE06 single point, in our DFT code (65 atoms): 146 s on 16 vCPUs (AMD EPYC).", "r²SCAN single points that test a closed shell against spin-polarised states, in our DFT code (217 atoms): 543 s on 16 vCPUs (AMD EPYC).", "r²SCAN and HSE06 single points that test a closed shell against spin-polarised states, in our DFT code, 2 runs (65 atoms): 892 to 1,061 s each on 16 vCPUs (AMD EPYC)."]}